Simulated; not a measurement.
{"formula": "LaMg4Rh", "space_group": "Pmma", "property": "surface energy and work function", "of": {"face": "(1 0 0)", "terminations": ["half a plane of Mg, with Mg at 0.51 Å and Mg at 1.02 Å beneath it as cut", "half a plane of Mg, with LaMgRh at 1.59 Å beneath it as cut"]}, "method": {"name": "r²SCAN on a slab", "program": "dft", "known_error": "In our r²SCAN tests, work functions were 0.2 eV too low on average and up to 0.7 (37 faces of 16 crystals), and five elements' mean surface energies within 21% of measurement; compounds' are untested."}, "notes": ["The surface stress is rough: in our test on one face of a metal, it went from 0.8 to 1.9 N/m with the mesh and the thickness.", "The cut leaves half of one plane on each side, and a face that ends in a whole plane can have very different values.", "The slab's two sides differ, so its energy and stress are their means, and any pair of numbers is in the order of the terminations.", "The slab is bare and stoichiometric. A learned potential (PET-OMat) chose its cut and starting positions, from which r²SCAN relaxed it, with its middle held. A reconstruction may have been missed, and no other thickness was tried."], "structure": {"cell": {"a": 8.388, "b": 4.491, "c": 7.439}, "sites": [["La", "2e", 0.25, 0, 0.4221], ["Mg", "2a", 0, 0, 0], ["Mg", "2f", 0.25, 0.5, 0.0365], ["Mg", "4j", 0.061, 0.5, 0.7071], ["Rh", "2e", 0.25, 0, 0.7719]], "relaxed_in": "r²SCAN", "starting_structure": "a calculated one from the Alexandria database", "slab": {"atoms": 48, "thickness_A": 16.8, "surface_cell": {"a": 4.49, "b": 14.88, "gamma": 90.0}}}, "values": {"mean_surface_energy_J_per_m2": 0.94, "work_function_eV": [3.28, 3.2], "mean_tensile_surface_stress_averaged_over_directions_N_per_m": 0.6, "outer_atoms_move_out_from_slab_middle_A": [{"Mg": -0.15}, {"Mg": -0.1}]}, "ground_state": {"method": "r²SCAN", "program": "dft", "energy_above_hull_meV_per_atom": 0, "magnetic_order": "none"}, "notes_on_the_results": {"notes": ["The cut breaks 18.0 Mg–Mg (2.92 to 3.25 Å), 12.0 La–Mg (3.47 to 3.57 Å) and 6.0 Mg–Rh (2.70 to 2.79 Å) bonds per nm², for the two new faces together.", "Another cut of this face gives 0.94 J/m², as the mean of its two sides.", "Another cut of this face gives 0.93 J/m²."]}, "run_times": {"this_property": ["The learned potential PET-OMat, first guess at the structure, which DFT may not use (12 atoms): 13 s on 4 vCPUs (AMD EPYC).", "The learned potential PET-OMat, screening and relaxations of candidate slabs, 3 runs (at most 112 atoms): from 60 s (1 face) to 3.8 min (12 faces) on 16 vCPUs (AMD EPYC), summing to 5.9 min.", "r²SCAN relaxation in a fixed cell, 8 runs (cell with vacuum): from 34 s (24 atoms, 45 k-points, 5 steps) to 3.7 min (48 atoms, 20 k-points, 6 steps) on 16 vCPUs (Intel Xeon), summing to 16 min.", "r²SCAN single point, 14 runs: from 32 s (12 atoms, 832 k-points) to 4.1 min (48 atoms, 52 k-points, cell with vacuum) on 16 vCPUs (Intel Xeon), summing to 17 min.", "Together these used 10 vCPU-hours.", "These runs were for 8 cuts of its faces together."]}}